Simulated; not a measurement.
{"formula": "Rh5AuGa4", "space_group": "P4/mmm", "property": "Bader charges", "method": {"name": "r²SCAN, with Bader's analysis of the density", "program": "our DFT code", "known_error": "In our tests on over 100 crystals, our DFT code's and VASP's mean charges of an element differed by 0.01 e in the median, and by about 0.3 e at most, in perchlorates, where our DFT code's match a calculation with all the electrons."}, "notes": ["Sites are numbered by element in the order of the structure's list, and are given only where an element's atoms differ by 0.05 e or more.", "A Bader charge is not an oxidation state: in a salt it's usually smaller, and in an alloy it also counts how the atoms share the space.", "Our own script averages the atoms' charges, and gives any maximum of the density on a bond between two like atoms of a non-metal or metalloid to those atoms.", "Electrons between the atoms, as in an electride, count as an atom's unless the density has a maximum there.", "The values leave out spin–orbit coupling."], "values": {"mean_charges_e": {"Rh": -0.52, "Au": -0.2, "Ga": 0.7}, "charges_of_unlike_sites_e": {"Rh1": -0.66, "Rh2": -0.64, "Rh3": -0.32}, "mean_basin_volumes_Å3": {"Rh": 15.9, "Au": 17.8, "Ga": 10.6}}, "structure": {"cell": {"a": 2.993, "c": 15.613}, "sites": [["Rh", "1a", 0, 0, 0], ["Rh", "2g", 0, 0, 0.1901], ["Rh", "2g", 0, 0, 0.3784], ["Au", "1d", 0.5, 0.5, 0.5], ["Ga", "2h", 0.5, 0.5, 0.0974], ["Ga", "2h", 0.5, 0.5, 0.293]], "relaxed_in": "r²SCAN", "starting_structure": "a calculated one from the Open Quantum Materials Database"}, "ground_state": {"method": "r²SCAN", "program": "our DFT code", "energy_above_hull_meV_per_atom": 0, "magnetic_order": "none"}, "repeats": [{"of": "Bader's analysis", "report": ["The program critic2 divided VASP's r²SCAN density of our DFT code's structure among the atoms by Bader's method.", "Bader charges, in e, as each element's mean: Rh −0.52, Au −0.20 and Ga +0.70.", "Where an element's atoms differ, their charges by site are: Rh1 −0.66, Rh2 −0.64 and Rh3 −0.33."]}], "run_times": {"this_property": ["Our DFT code, r²SCAN single point with Bader charges (10 atoms, 676 k-points): 32 s on 4 vCPUs (AMD EPYC)."]}}